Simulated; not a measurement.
{"formula": "MgTi2O5", "space_group": "Cmcm", "property": "the gap and the moments in HISS, a hybrid with two range separations", "method": {"name": "a middle-range hybrid, starting from the crystal as relaxed in r²SCAN", "program": "dft", "run_in": "HISS", "in_general": "HISS has exact exchange only at middle range (Lucero et al., 2012). Spin–orbit coupling and zero-point motion are left out. Allowing for those, in our tests it usually beat HSE06 in main-group semiconductors above 1.5 eV (tetrahedral ones mostly within 0.3), copper and silver halides, and wide-gap ionic crystals, though there it stays too narrow. Narrower gaps were too wide, and transition-metal oxides' by up to 3 eV. The DFT code gives the levels and the moments, and our own scripts find the band edges among them.", "caveats": ["The authors of HISS fitted its three parameters partly to the band gaps of a small set of solids, and this crystal may have been among them.", "Real samples have Mg and Ti partly exchanged. This is the fully ordered structure."]}, "notes": ["The DFT code calculated the crystal as relaxed in r²SCAN, with no atom moved, in HISS, which has exact exchange only at middle range, on PBE: at most 36%, where two electrons are 0.8 Å apart, and none where they meet or are far apart."], "values": {"band_gap_by_HISS_in_eV": 5.29, "excess_of_the_least_direct_gap_over_the_band_gap_by_HISS_in_eV": 0.05}, "structure": {"cell": {"a": 3.728, "b": 9.724, "c": 10.015}, "sites": [["Mg", "4c", 0, 0.196, 0.25], ["Ti", "8f", 0, 0.1328, 0.5672], ["O", "4c", 0, 0.7833, 0.25], ["O", "8f", 0, 0.0465, 0.113], ["O", "8f", 0, 0.3137, 0.0623]], "relaxed_in": "r²SCAN", "starting_structure": "a calculated one from the Materials Project"}, "notes_on_the_results": {"notes": ["Band gap (HISS): 5.29 eV, indirect, from Γ to the zone-boundary point k = (0, 1, 0). The least direct gap is 5.34 eV, at Γ. r²SCAN's own gap is 3.26 eV, and its least direct gap is 3.31 eV. Here k is in the reciprocal axes of the conventional cell."]}, "run_times": {"this_calculation": ["HISS single point with band energies (16 atoms, 30 k-points, bands at 5 k-points): 76 s on 16 vCPUs (Intel Xeon)."]}}